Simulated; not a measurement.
{"property": "core-level binding energies and their shifts (XPS)", "surface": "bare NiAl(110)", "species": "BCl3 (boron trichloride), adsorbed whole. Its B is bonded to 1 Ni of the surface; 2 of its Cl are each bonded to 1 Al of the surface.", "structure_from": "r²SCAN+rVV10 in our DFT code relaxed it, after a search with a learned potential. It's the lowest structure found in which the adsorbate stays whole, and its reactions, which may lead lower, weren't searched for. In that functional it lies at -0.67 eV from the clean slab and the free adsorbate.", "series": ["Core levels after adsorption of chlorinating gases on bare NiAl(110), changing the gas", "Core levels after adsorption of compounds of B on bare NiAl(110), changing the ligands", "Core levels after adsorption of the compounds MCl3 on bare NiAl(110), changing the central atom M", "Core levels after adsorption of BCl3 on bare silicides and aluminides, changing the compound"], "slab": "The slab was cut from the bulk crystal, with 4 atomic layers. The lowest 2 are held at the bulk's places. Here its cell has 32 Ni, 32 Al, B and 3 Cl in all, on 0.92 nm², which makes 1.08 of the added species per nm².", "definition": "A binding energy is the energy that takes one electron out of that atom's core shell, with the other electrons relaxed and the nuclei held, as in the main line of an X-ray photoelectron spectrum (XPS). It counts from the Fermi level. For a shift from a gas, the clean face's work function is added. A shift is this line less the other, so that a positive one is a higher binding energy. Its initial-state part is the change in the depth of the shell's Kohn–Sham level without a hole, and its final-state part is the rest, which is negative where the hole is better screened. Satellites, multiplets and vibrations are left out.", "method": "Plane-wave PAW DFT in VASP 6.6.1, in r²SCAN, RPBE and PBEsol, all on that one structure, with a cutoff of 450 eV, real-space projectors, Gaussian smearing of 0.15 eV, a Γ-centred 3×3 mesh, and the Coulomb kernel cut off across the vacuum. The PAW files are Ni, Al_GW, B and Cl_GW. Each energy is the difference of two self-consistent total energies, with and without the hole (ΔSCF). The hole is spherical and has no spin, and the rest of the core is frozen. The runs have no spin. The electron goes to the Fermi level. Our own classical correction, for a charge and its mirror image with the calculated dipole, takes out the repulsion of the hole's periodic images. Charges are Bader's, from critic2, and count the hole's own. They're only a rough guide to a shift, since a hole makes its atom's basin swell, and the border between two atoms of one element moves easily. So a species' gain of Bader electrons overstates what the hole draws from the slab, most of all where its atom is bonded to the surface. A bond here is a distance within about 0.4 Å of the sum of two covalent radii.", "scale": "The calculation gives only differences, so each functional is made to match one measured line of each element, which no shift depends on: B 1s at 199.98 eV in BCl3 gas (as given by Beach, 1985); Cl 2p3/2 at 207.39 eV in HCl gas (as given by Beach, 1985); Ni 2p3/2 at 852.8 eV from the Fermi level in NiAl (as given by Hsu et al., 1988); Al 2p3/2 at 72.7 eV from the Fermi level in aluminium (as given by Preobrajenski et al., 2021).", "known_errors": "Our lab check was on faces of metals, clean and with atoms or small molecules. r²SCAN missed 19 measured shifts of the substrate's own top atoms by 0.07 eV on average, or 20% of their mean size (RPBE by 0.06 eV and PBEsol by 0.06 eV), and by 0.1 at most, and had the right sign in 15 of the 15 of 0.2 eV or more. It missed 34 binding energies by 0.20 eV on average, or 0.05% (RPBE by 0.26 eV and PBEsol by 0.27 eV), and by 0.7 at most. In a change of those from one species or surface to another it missed by 0.29 eV, or 23% of the changes' mean size. That met our own marks. It had no case like this one, with such a species on this sort of substrate, so these values' errors may be larger. The scale of Al is set in a metallic crystal, and carries over to other materials less well. On such scales r²SCAN's binding energies of gases were off from measurements by -0.1 to +0.1 eV for Sn, -1.2 to -0.3 eV for Ti, -1.1 to -0.3 eV for Cr, +0.3 to +0.4 eV for Fe and +0.2 to +0.9 eV for Co (at most 0.3%), and no other element was tested. A distance between such a line and another element's has that error too, and shifts between like compounds should be surer. On the molecules by which we chose the PAW files, r²SCAN's shifts differed on average from those of all-electron PySCF, whose whole core relaxes, by 0.10 eV for B (3%; 5 molecules; 0.12 eV in the final-state part alone), 0.09 eV for Cl (3%; 7 molecules; 0.03 eV in the final-state part alone), 0.08 eV for Ni (8%; 3 molecules; 0.23 eV in the final-state part alone) and 0.15 eV for Al (6%; 6 molecules; 0.09 eV in the final-state part alone). In tests on Al, Cu or Ru, a line moved by 0.02 eV on average and 0.07 at most with the holes twice as far apart, at the same coverage (6 holes, in PBEsol); by 0.01 eV on average and 0.02 at most with a finer k-mesh (6 holes, in PBEsol); by 0.04 eV on average and 0.14 at most with a cutoff of 600 eV and exact projectors (6 holes, in r²SCAN). At the top of a tall species the holes' distance moved one by 0.11 eV. No thicker slab of a metal was tested. No shift of a surface species from a free molecule was checked against measurements, and such a one also has the error of the face's vacuum level. The lines are for this coverage, and include the field of the species in the other cells. In three PBEsol tests outside metals, a quarter of the coverage moved a line by 0.14 to 0.37 eV, or 14 to 27% of the species' change to the vacuum level. A line also depends on its structure: bonds 0.02 Å shorter moved one molecule's Hf 4f by 0.22 eV.", "substrate": {"about": "Its own lines are of a hole in a supercell of 128 atoms of the bulk crystal, at the slab's calculated lattice. The scales' crystals have lattices of their own, so even a pure metal's line can differ a little from the one that sets its scale.", "binding_energy_eV": {"Ni 2p3/2": {"r²SCAN": 852.87, "RPBE": 852.87, "PBEsol": 852.87}, "Al 2p3/2": {"r²SCAN": 72.42, "RPBE": 72.48, "PBEsol": 72.46}}, "clean_face's_work_function_eV": {"r²SCAN": 4.83, "RPBE": 4.62, "PBEsol": 4.81}, "work_function_with_the_species_in_r²SCAN_eV": 5.13}, "lines": [{"line": "B 1s", "atom": "B1", "which_is": "B in BCl3, bonded to 3 Cl, and to Ni of the surface", "atoms_like_it_with_itself": 1, "bond_lengths_ang": {"Cl": [1.82, 1.99, 1.99], "surface Ni": [2.02]}, "height_over_the_clean_face's_outermost_heavy_atom_ang": 1.9, "binding_energy_eV": {"r²SCAN": 191.21, "RPBE": 191.51, "PBEsol": 191.48}, "shifts": [{"from": "free BCl3's B bonded to 3 Cl", "eV": {"r²SCAN": -3.95, "RPBE": -3.86, "PBEsol": -3.69}, "initial-state_part_in_r²SCAN_eV": -0.8, "final-state_part_in_r²SCAN_eV": -3.15}], "in_r²SCAN": {"bader_charge_without_and_with_the_hole_e": [1.3, 0.17], "species'_gain_of_bader_electrons_with_the_hole": 0.92, "correction_for_the_hole's_images_already_included_eV": -0.02}}, {"line": "Cl 2p3/2", "atom": "Cl2", "which_is": "Cl in BCl3, bonded to B, and to Al of the surface", "atoms_like_it_with_itself": 2, "bond_lengths_ang": {"B": [1.99], "surface Al": [2.38]}, "height_over_the_clean_face's_outermost_heavy_atom_ang": 2.5, "binding_energy_eV": {"r²SCAN": 199.03, "RPBE": 199.08, "PBEsol": 199.1}, "shifts": [{"from": "free BCl3's Cl bonded to B", "eV": {"r²SCAN": -3.02, "RPBE": -3.09, "PBEsol": -2.95}, "initial-state_part_in_r²SCAN_eV": -0.06, "final-state_part_in_r²SCAN_eV": -2.96}], "in_r²SCAN": {"bader_charge_without_and_with_the_hole_e": [-0.75, -0.1], "species'_gain_of_bader_electrons_with_the_hole": 0.51, "correction_for_the_hole's_images_already_included_eV": -0.04}}, {"line": "Cl 2p3/2", "atom": "Cl3", "which_is": "Cl in BCl3, bonded to B", "atoms_like_it_with_itself": 1, "bond_lengths_ang": {"B": [1.82]}, "height_over_the_clean_face's_outermost_heavy_atom_ang": 3.0, "binding_energy_eV": {"r²SCAN": 198.79, "RPBE": 198.85, "PBEsol": 198.85}, "shifts": [{"from": "free BCl3's Cl bonded to B", "eV": {"r²SCAN": -3.26, "RPBE": -3.32, "PBEsol": -3.2}, "initial-state_part_in_r²SCAN_eV": -0.79, "final-state_part_in_r²SCAN_eV": -2.47}], "in_r²SCAN": {"bader_charge_without_and_with_the_hole_e": [-0.73, -0.05], "species'_gain_of_bader_electrons_with_the_hole": 0.53, "correction_for_the_hole's_images_already_included_eV": -0.08}}, {"line": "Ni 2p3/2", "atom": "Ni4", "which_is": "surface Ni bonded to 6 Al and 4 Ni, and to B of the species", "atoms_like_it_with_itself": 1, "bond_lengths_ang": {"Al": [2.42, 2.44, 2.49, 2.49, 2.49, 2.49], "Ni": [2.79, 2.8, 2.92, 2.95], "species B": [2.02]}, "height_over_the_clean_face's_outermost_heavy_atom_ang": -0.1, "binding_energy_eV": {"r²SCAN": 853.25, "RPBE": 853.2, "PBEsol": 853.18}, "shifts": [{"from": "the substrate's own line", "eV": {"r²SCAN": 0.38, "RPBE": 0.33, "PBEsol": 0.3}, "initial-state_part_in_r²SCAN_eV": 0.33, "final-state_part_in_r²SCAN_eV": 0.05}], "in_r²SCAN": {"bader_charge_without_and_with_the_hole_e": [-1.69, -0.97], "correction_for_the_hole's_images_already_included_eV": 0.0}}, {"line": "Al 2p3/2", "atom": "Al5", "which_is": "surface Al bonded to 6 Ni and 4 Al, and to Cl of the species", "atoms_like_it_with_itself": 2, "bond_lengths_ang": {"Ni": [2.49, 2.49, 2.49, 2.56, 2.63, 2.63], "Al": [2.89, 2.89, 3.0, 3.01], "species Cl": [2.38]}, "height_over_the_clean_face's_outermost_heavy_atom_ang": 0.1, "binding_energy_eV": {"r²SCAN": 72.9, "RPBE": 72.93, "PBEsol": 72.91}, "shifts": [{"from": "the substrate's own line", "eV": {"r²SCAN": 0.48, "RPBE": 0.45, "PBEsol": 0.46}, "initial-state_part_in_r²SCAN_eV": 0.6, "final-state_part_in_r²SCAN_eV": -0.12}], "in_r²SCAN": {"bader_charge_without_and_with_the_hole_e": [1.74, 0.32], "correction_for_the_hole's_images_already_included_eV": 0.0}}], "agreement_of_the_functionals": {"shifts_whose_sign_they_agree_on": 5, "shifts_whose_sign_they_disagree_on": 0, "their_mean_span": "0.12 eV, or 6% of the shifts' mean size"}, "clean_face's_top_atoms'_binding_energies_in_r²SCAN_eV": ["Al bonded to 6 Ni and 4 Al, 0.0 Å deep: 72.25", "Ni bonded to 6 Al and 4 Ni, 0.2 Å deep: 852.50", "Al bonded to 8 Ni and 6 Al, 2.1 Å deep: 72.27", "Ni bonded to 8 Al and 6 Ni, 2.1 Å deep: 852.83"], "structure": {"about": "In Å, with z along the outward normal. The atoms with lines are numbered, and the rest of the species and the slab's nearest atoms follow.", "cell_ang": [[11.43, 0.0, 0.0], [-5.715, 8.082, 0.0], [0.0, 0.0, 20.0]], "atoms": ["B1 0.00 0.00 0.00", "Cl2 1.11 -1.54 0.59", "Cl3 -1.47 0.00 1.07", "Ni4 -0.26 0.00 -2.00", "Al5 1.17 -2.03 -1.74", "Cl 1.11 1.54 0.59", "Al 1.16 2.02 -1.74", "Al 1.17 0.00 -3.96", "Al -1.70 0.00 -3.97", "Ni 2.60 -4.04 -2.08", "Ni -0.27 -4.03 -2.09", "Al -1.72 -2.03 -1.90", "Al -1.72 2.02 -1.90", "Ni 2.68 0.00 -2.12", "Ni -0.25 -2.01 -3.95", "Ni 2.59 -2.02 -3.96", "Ni -0.25 2.00 -3.95", "Al 4.06 -2.04 -1.87", "Ni -3.18 -0.01 -2.09", "Al 1.17 -4.04 -3.97"]}, "run_times": ["the ground state of a slab in VASP, in PBEsol and then RPBE and then r²SCAN (68 atoms): 884 s on 16 vCPUs (AMD EPYC).", "a core hole of a slab in VASP, in PBEsol and then RPBE and then r²SCAN, 5 runs (68 atoms): 809 to 1,466 s each on 16 vCPUs (AMD EPYC, Intel Xeon)."]}